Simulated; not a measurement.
{"formula": "PrAlGe", "space_group": "I4_1md", "property": "surface energy and work function", "of": {"face": "(1 0 1)", "terminations": ["Pr, with Al at 0.68 Å beneath it as cut", "Pr, with Ge at 0.69 Å beneath it as cut"]}, "method": {"name": "r²SCAN on a slab", "program": "our DFT code", "known_error": "In our r²SCAN tests, work functions were 0.2 eV too low on average and up to 0.7 (37 faces of 16 crystals), and five elements' mean surface energies within 21% of measurement; compounds' are untested."}, "notes": ["The surface stress is rough: in our test on one face of a metal, it went from 0.8 to 1.9 N/m with the mesh and the thickness.", "The cut breaks 15.2 Pr–Al (3.25 to 3.28 Å), 15.2 Pr–Ge (3.27 Å) and 3.0 Al–Ge (2.48 Å) bonds per nm², for the two new faces together.", "The slab's two sides differ, so its energy and stress are their means, and any pair of numbers is in the order of the terminations.", "The slab is bare and stoichiometric. A learned potential (PET-OMat) chose its cut and starting positions, from which r²SCAN relaxed it, with its middle held. A reconstruction may have been missed, and no other thickness was tried.", "The remaining notes are on the crystal's structure and ground state.", "Pr is calculated as trivalent, with its 4f electrons held in the core, so their moment and levels are left out. Its PAW file is pslibrary's, regenerated with an added f projector that was set by agreement with VASP."], "values": {"mean_surface_energy_J_per_m2": 1.15, "work_function_eV": [2.98, 2.59], "mean_tensile_surface_stress_averaged_over_directions_N_per_m": 0.7, "outer_atoms_move_out_from_slab_middle_A": [{"Pr": -0.21}, {"Pr": -0.2}]}, "structure": {"cell": {"a": 4.301, "c": 14.702}, "sites": [["Pr", "4a", 0, 0, 0], ["Al", "4a", 0, 0, 0.416], ["Ge", "4a", 0, 0, 0.5825]], "relaxed_in": "r²SCAN", "starting_structure": "a measured one from the Crystallography Open Database", "slab": {"atoms": 24, "thickness_A": 16.5, "surface_cell": {"a": 4.3, "b": 7.96, "gamma": 105.7}}}, "ground_state": {"method": "r²SCAN", "program": "our DFT code", "energy_above_hull_meV_per_atom": 0, "magnetic_order_without_4f_moments": "none"}, "run_times": {"this_property": ["The learned potential PET-OMat, first guess at the structure, which DFT may not use (6 atoms): 8 s on 4 vCPUs (AMD EPYC).", "The learned potential PET-OMat, screening and relaxations of candidate slabs, 3 runs (at most 112 atoms): from 30 s (1 face) to 2.8 min (12 faces) on 16 vCPUs (AMD EPYC), summing to 4.1 min.", "Our DFT code, r²SCAN relaxation in a fixed cell, 5 runs (cell with vacuum): from 17 s (12 atoms, 81 k-points, 5 steps) to 59 s (24 atoms, 45 k-points, 5 steps) on 16 vCPUs (AMD EPYC), summing to 3.6 min.", "Our DFT code, r²SCAN single point, 6 runs: from 15 s (12 atoms, 169 k-points, cell with vacuum) to 67 s (24 atoms, 91 k-points, cell with vacuum) on 16 vCPUs (AMD EPYC), summing to 4.3 min.", "Our DFT code, r²SCAN single point, 3 runs (6 atoms): from 47 s (1,521 k-points) to 2.0 min (1,512 k-points) on 4 vCPUs, summing to 4.3 min.", "Together these used 3.5 vCPU-hours.", "These runs were for 5 cuts of its faces together."]}}